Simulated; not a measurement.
{"formula": "Rb2PdCrS4", "space_group": "Fddd", "property": "electric field gradients and quadrupole couplings", "method": {"name": "r²SCAN+rVV10", "program": "dft", "known_error": "In our tests on 74 crystals, 83 quadrupole couplings of various elements lay typically 10% from the measured ones, and within 25% four times in five, though small ones can be far off."}, "notes": ["The gradients are for atoms at rest. Vzz is the tensor's principal value of largest size. A coupling is the size of eQVzz/h, for the isotope's tabulated quadrupole moment Q (Stone, IAEA, INDC(NDS)-0833, 2021)."], "caution": "The crystal's structure or ground state is in some doubt; see the notes after the results.", "values": {"sites": {"Rb": {"Vzz_1e21_V_per_m2": -0.82, "asymmetry": 0.4, "Vzz_axis": "towards a neighbouring S", "isotope": "87Rb", "quadrupole_coupling_size_MHz": 2.64, "highest_NQR_line_MHz": 1.35}, "Pd": {"Vzz_1e21_V_per_m2": null}, "Cr": {"Vzz_1e21_V_per_m2": -2.91, "asymmetry": 0.36, "isotope": "53Cr", "quadrupole_coupling_size_MHz": 10.6, "highest_NQR_line_MHz": 5.39}, "S": {"Vzz_1e21_V_per_m2": -5.54, "asymmetry": 0.54, "isotope": "33S", "quadrupole_coupling_size_MHz": 9.3, "highest_NQR_line_MHz": 4.87}}}, "structure": {"origin_choice": 2, "cell": {"a": 5.445, "b": 13.255, "c": 22.777}, "sites": [["Rb", "16g", 0.125, 0.125, 0.4443], ["Pd", "8a", 0.125, 0.125, 0.125], ["Cr", "8b", 0.125, 0.125, 0.625], ["S", "32h", 0.0891, 0.2796, 0.9301]], "relaxed_in": "r²SCAN+rVV10", "starting_structure": "a calculated one from the Alexandria database"}, "ground_state": {"method": "r²SCAN+rVV10", "program": "dft", "energy_above_hull_meV_per_atom": 115, "magnetic_order": "none"}, "notes_on_the_results": {"notes": ["In 10²¹ V/m², Vzz comes out as −5.09 (asymmetry 0.31) at Pd. That isn't given as a value, since it's what is left of large parts that cancel, on which our codes have disagreed.", "The remaining notes are on the crystal's structure and ground state.", "In r²SCAN+rVV10, a gap as narrow as this crystal's is often half the real one, or less."]}, "run_times": {"this_property": ["r²SCAN+rVV10 single point with electric field gradients (16 atoms, 160 k-points): 24 s on 16 vCPUs (Intel Xeon)."]}}